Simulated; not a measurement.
{"material": "Mo₀.₇₅W₀.₂₅S₂ on WS₂", "family": "stacked monolayers of transition-metal dichalcogenides", "design": {"first": "WS2", "second": "Mo0.75W0.25S2"}, "what": "The band offsets of one monolayer on another. The barrier for an electron is the second sheet's conduction edge less the first's, and for a hole the first's valence edge less the second's. Where a sheet's two faces are of different elements, the one named last faces the other sheet. A polar sheet's free structure may be given either way up. No sheet's stability was tested. Structures are Cartesian, in Å.", "method": "Each free sheet is relaxed in r²SCAN+rVV10 within its structure type, after a rough relaxation in PBEsol. Its band edges against the vacuum are HSE06's, with r²SCAN's shift by spin–orbit coupling. A slightly strained common cell, relaxed in r²SCAN+rVV10, adds the dipole that joining makes. It stands for a twisted or incommensurate stack, on which the spacing and binding depend. The sheets' mixing of states and screening of each other are left out, as are excitons, and an alloy is one ordered cell. All is in VASP, without spin polarisation.", "check_against_measurements": {"summary": "Five measured barriers for electrons, all between dichalcogenides of Mo, W or Pt, were missed by 0.07 eV on average, and the difference between two that share a sheet by 0.13 eV, against 0.29 for predicting no change. Three are differences of excitons' energies that neglect their binding, so are probably too small (Baranowski 2017, Catanzaro 2023, Zhao 2024), one is converted from a valence offset (Li 2021, with Goryca 2019's gaps), and the only one from tunnelling spectra was missed by 0.26 eV (Zhang 2025). No polar sheet, no sheet of Zr, Hf or Pd, and no gap or binding energy was checked.", "properties": {"barrier for electrons": {"bar": "missed, with only five measured junctions and four independent changes, where it asks for six of each (their error in a change was 0.13 eV, against 0.29 for predicting none)", "least_change_taken_as_resolved": "0.3 eV"}}, "failed": {"barrier for holes": "an error in a change of 1.12 eV, against a bar of 0.35 and 1.07 for predicting no change, mostly through three doubtful measurements among nine"}}, "caution": "Some of these results are doubtful; see the notes after them.", "first": {"name": "WS2", "formula": "WS2", "structure_type": "trigonal prisms, like MoS₂", "edges_against_the_facing_vacuum_eV": {"r2SCAN": {"valence": -5.894, "conduction": -3.929}, "HSE06": {"valence": -6.093, "conduction": -3.777}, "HSE06_with_spin_orbit_shift": {"valence": -5.878, "conduction": -3.834}}, "edges_in_this_cell's_zone": ["K", "K"], "gap_eV": 2.044, "least_direct_gap_eV": 2.044, "vacuum_rise_from_far_to_facing_side_eV": -0.0, "before_relaxing": {"symbols": ["S", "W", "S"], "cell": [[3.1702, 0.0, 0.0], [-1.5851, 2.745474, 0.0], [0.0, 0.0, 17.166287]], "positions": [[0.0, 1.830316, 7.0], [0.0, 0.0, 8.583144], [0.0, 1.830316, 10.166287]]}, "relaxed": {"symbols": ["S", "W", "S"], "cell": [[3.173337, 0.0, 0.0], [-1.586668, 2.74819, 0.0], [0.0, 0.0, 17.126216]], "positions": [[-0.0, 1.832127, 7.0], [-0.0, 0.0, 8.563108], [-0.0, 1.832127, 10.126216]]}}, "second": {"name": "Mo0.75W0.25S2", "formula": "Mo3WS8", "structure_type": "trigonal prisms, with the metals ordered in a 2×2 cell", "edges_against_the_facing_vacuum_eV": {"r2SCAN": {"valence": -6.063, "conduction": -4.268}, "HSE06": {"valence": -6.303, "conduction": -4.122}, "HSE06_with_spin_orbit_shift": {"valence": -6.196, "conduction": -4.132}}, "edges_in_this_cell's_zone": ["K", "K"], "gap_eV": 2.064, "least_direct_gap_eV": 2.064, "vacuum_rise_from_far_to_facing_side_eV": 0.0, "before_relaxing": {"symbols": ["S", "Mo", "S", "S", "Mo", "S", "S", "Mo", "S", "S", "W", "S"], "cell": [[6.3142, 0.0, 0.0], [-3.1571, 5.468258, 0.0], [0.0, 0.0, 17.153204]], "positions": [[-0.0, 1.822753, 7.0], [0.0, 0.0, 8.576602], [-0.0, 1.822753, 10.153204], [-1.57855, 4.556881, 7.0], [-1.57855, 2.734129, 8.576602], [-1.57855, 4.556881, 10.153204], [3.1571, 1.822753, 7.0], [3.1571, 0.0, 8.576602], [3.1571, 1.822753, 10.153204], [1.57855, 4.556881, 7.0], [1.57855, 2.734129, 8.576602], [1.57855, 4.556881, 10.153204]]}, "relaxed": {"symbols": ["S", "Mo", "S", "S", "Mo", "S", "S", "Mo", "S", "S", "W", "S"], "cell": [[6.349669, 0.0, 0.0], [-3.174834, 5.498974, 0.0], [0.0, 0.0, 17.115936]], "positions": [[0.002438, 1.834399, 7.001207], [-3.170105, 5.496244, 8.557968], [0.002438, 1.834399, 10.114729], [-1.587417, 4.582479, 7.0], [-1.587417, 2.754948, 8.557968], [-1.587417, 4.582479, 10.115936], [3.172396, 1.834399, 7.001207], [-0.00473, 5.496244, 8.557968], [3.172396, 1.834399, 10.114729], [1.587417, 4.579663, 7.001207], [1.587417, 2.749487, 8.557968], [1.587417, 4.579663, 10.114729]]}}, "alignment": "type II, with electrons in Mo₀.₇₅W₀.₂₅S₂ and holes in WS₂, 1.77 eV apart", "barriers_from_first_into_second_eV": {"electron": -0.27, "hole": 0.29}, "stack": {"principal_strains": [[-0.0192, -0.0192], [0.0204, 0.0204]], "spacing_A": 3.397, "rigid_binding_meV_per_A2": 17.95, "rise_of_second_sheet_by_the_dipole_eV": 0.028, "before_relaxing": {"symbols": ["S", "W", "S", "S", "W", "S", "S", "W", "S", "S", "W", "S", "S", "W", "S", "S", "W", "S", "S", "W", "S", "S", "W", "S", "S", "W", "S", "S", "W", "S", "S", "W", "S", "S", "W", "S", "S", "W", "S", "S", "Mo", "S", "S", "Mo", "S", "S", "Mo", "S", "S", "W", "S", "S", "Mo", "S", "S", "Mo", "S", "S", "Mo", "S", "S", "W", "S", "S", "Mo", "S", "S", "Mo", "S", "S", "Mo", "S", "S", "W", "S"], "cell": [[11.221981, 0.0, 0.0], [5.610991, 9.718521, 0.0], [0.0, 0.0, 23.644152]], "positions": [[9.927138, 7.724978, 7.0], [8.632294, 8.970943, 8.563108], [9.927138, 7.724978, 10.126216], [12.948441, 6.9774, 7.0], [11.653596, 8.223364, 8.563108], [12.948441, 6.9774, 10.126216], [4.747762, 6.229821, 7.0], [14.674899, 7.475785, 8.563108], [4.747762, 6.229821, 10.126216], [7.769065, 5.482243, 7.0], [6.47422, 6.728207, 8.563108], [7.769065, 5.482243, 10.126216], [10.790367, 4.734664, 7.0], [9.495523, 5.980628, 8.563108], [10.790367, 4.734664, 10.126216], [2.589689, 3.987086, 7.0], [12.516826, 5.23305, 8.563108], [2.589689, 3.987086, 10.126216], [5.610991, 3.239507, 7.0], [4.316147, 4.485471, 8.563108], [5.610991, 3.239507, 10.126216], [8.632294, 2.491929, 7.0], [7.337449, 3.737893, 8.563108], [8.632294, 2.491929, 10.126216], [11.653596, 1.74435, 7.0], [10.358752, 2.990314, 8.563108], [11.653596, 1.74435, 10.126216], [3.452918, 0.996771, 7.0], [2.158073, 2.242736, 8.563108], [3.452918, 0.996771, 10.126216], [6.47422, 0.249193, 7.0], [5.179376, 1.495157, 8.563108], [6.47422, 0.249193, 10.126216], [15.106514, 9.220135, 7.0], [8.200679, 0.747579, 8.563108], [15.106514, 9.220135, 10.126216], [6.905836, 8.472557, 7.0], [0.0, 0.0, 8.563108], [6.905836, 8.472557, 10.126216], [10.593944, 5.02926, 16.642945], [11.529195, 0.174825, 15.086184], [10.593944, 5.02926, 13.529423], [10.596816, 1.789753, 16.644152], [11.529195, 3.404681, 15.086184], [10.596816, 1.789753, 13.528216], [7.792758, 6.646526, 16.642945], [8.732059, 1.789753, 15.086184], [7.792758, 6.646526, 13.529423], [7.792758, 3.411995, 16.642945], [8.726487, 5.02926, 15.086184], [7.792758, 3.411995, 13.529423], [4.982953, 1.789753, 16.642945], [11.529196, 6.653839, 15.086184], [4.982953, 1.789753, 13.529423], [10.596816, 8.268767, 16.644152], [11.529196, 9.883695, 15.086184], [10.596816, 8.268767, 13.528216], [2.181767, 3.407019, 16.642945], [8.732059, 8.268767, 15.086184], [2.181767, 3.407019, 13.529423], [2.181767, 0.172487, 16.642945], [3.115496, 1.789753, 15.086184], [2.181767, 0.172487, 13.529423], [16.204935, 8.268767, 16.642945], [5.918205, 3.414332, 15.086184], [16.204935, 8.268767, 13.529423], [4.985826, 5.02926, 16.644152], [5.918205, 6.644188, 15.086184], [4.985826, 5.02926, 13.528216], [13.403749, 9.886033, 16.642945], [3.121069, 5.02926, 15.086184], [13.403749, 9.886033, 13.529423], [13.403749, 6.651502, 16.642945], [14.337477, 8.268767, 15.086184], [13.403749, 6.651502, 13.529423]]}, "relaxed": {"symbols": ["S", "W", "S", "S", "W", "S", "S", "W", "S", "S", "W", "S", "S", "W", "S", "S", "W", "S", "S", "W", "S", "S", "W", "S", "S", "W", "S", "S", "W", "S", "S", "W", "S", "S", "W", "S", "S", "W", "S", "S", "Mo", "S", "S", "Mo", "S", "S", "Mo", "S", "S", "W", "S", "S", "Mo", "S", "S", "Mo", "S", "S", "Mo", "S", "S", "W", "S", "S", "Mo", "S", "S", "Mo", "S", "S", "Mo", "S", "S", "W", "S"], "cell": [[11.221981, 0.0, 0.0], [5.610991, 9.718521, 0.0], [0.0, 0.0, 23.64795]], "positions": [[9.924767, 7.72512, 7.002198], [8.630789, 8.9708, 8.590115], [9.924322, 7.721607, 10.1707], [12.947431, 6.978885, 7.000756], [11.650625, 8.224665, 8.585939], [12.942685, 6.97864, 10.166346], [4.74799, 6.230978, 7.004347], [14.673328, 7.477259, 8.588088], [4.745206, 6.232311, 10.174871], [7.766555, 5.481321, 7.00406], [6.473711, 6.72758, 8.591001], [7.769351, 5.477656, 10.174973], [10.788764, 4.73383, 7.0], [9.493497, 5.97919, 8.585692], [10.791328, 4.732017, 10.163583], [2.591639, 3.986316, 7.001437], [12.516758, 5.23316, 8.582528], [2.592368, 3.991498, 10.167586], [5.611535, 3.239213, 7.004943], [4.317986, 4.487231, 8.587892], [5.611978, 3.240714, 10.17733], [8.631365, 2.490757, 7.004251], [7.337941, 3.736039, 8.589772], [8.634366, 2.489545, 10.175639], [11.654437, 1.741663, 7.003159], [10.35939, 2.987812, 8.586258], [11.658326, 1.74497, 10.172945], [3.4535, 0.995999, 7.004631], [2.159986, 2.242916, 8.587646], [3.453847, 0.997909, 10.176717], [6.47339, 0.250648, 7.004191], [5.178627, 1.495906, 8.590193], [6.470397, 0.249214, 10.176172], [15.106925, 9.221166, 7.004435], [8.199271, 0.747035, 8.589895], [15.103643, 9.221666, 10.176749], [6.904171, 8.47237, 7.005575], [-0.000398, -0.000674, 8.591501], [6.904712, 8.47132, 10.177932], [10.591232, 5.029918, 16.646561], [0.306072, 0.176469, 15.104803], [10.590765, 5.0336, 13.579057], [10.59633, 1.788783, 16.647245], [11.526476, 3.402417, 15.109858], [10.591331, 1.791421, 13.567683], [7.793451, 6.646199, 16.642975], [8.732795, 1.791089, 15.107302], [7.795216, 6.648191, 13.569395], [7.79382, 3.414891, 16.643693], [8.725107, 5.031394, 15.107827], [7.791283, 3.416764, 13.568336], [4.981318, 1.78951, 16.643582], [11.529847, 6.656875, 15.111037], [4.982927, 1.788126, 13.566283], [10.597244, 8.270448, 16.64795], [5.919454, 0.164693, 15.107826], [10.603458, 8.272252, 13.570042], [2.183392, 3.403086, 16.644616], [8.73501, 8.270031, 15.106244], [2.179722, 3.400834, 13.574543], [2.183044, 0.174603, 16.642101], [3.116863, 1.787872, 15.105643], [2.183127, 0.174824, 13.56728], [4.98241, 8.26934, 16.642364], [5.916954, 3.415023, 15.107411], [4.982944, 8.266817, 13.566651], [4.986513, 5.029429, 16.647085], [5.917184, 6.64203, 15.105283], [4.985852, 5.02372, 13.565985], [7.795423, 0.16605, 16.643132], [3.123851, 5.026623, 15.109388], [7.796285, 0.167064, 13.568053], [13.407246, 6.654341, 16.644917], [14.340218, 8.269542, 15.105788], [13.409418, 6.649674, 13.577128]]}}, "notes_on_the_results": {"warnings": ["One barrier is too near zero for this method to settle the type of alignment."]}, "run_times": ["r²SCAN+rVV10 relaxation of a free sheet in VASP, on 10×10 k-points (3 atoms): 177 s on 16 vCPUs (AMD EPYC).", "r²SCAN and HSE06 bands of a free sheet in VASP, on 18×18 k-points (3 atoms): 328 s on 16 vCPUs (AMD EPYC).", "r²SCAN bands of a free sheet with spin–orbit coupling in VASP, on 36×36 k-points (3 atoms): 400 s on 16 vCPUs (AMD EPYC).", "r²SCAN+rVV10 relaxation of a free sheet in VASP, on 5×5 k-points (12 atoms): 1,232 s on 16 vCPUs (AMD EPYC).", "r²SCAN and HSE06 bands of a free sheet in VASP, on 6×6 k-points (12 atoms): 206 s on 60 vCPUs (Intel Xeon).", "r²SCAN bands of a free sheet with spin–orbit coupling in VASP, on 6×6 k-points (12 atoms): 203 s on 60 vCPUs (Intel Xeon).", "r²SCAN+rVV10 search for the stack's spacing in VASP, on 2×2 k-points (75 atoms): 891 s on 16 vCPUs (Intel Xeon).", "r²SCAN+rVV10 relaxation of the stack in VASP, on 2×2 k-points (75 atoms): 4,503 s on 16 vCPUs (AMD EPYC).", "r²SCAN+rVV10 energy and dipole of the stack in VASP, on 2×2 k-points (75 atoms): 1,571 s on 16 vCPUs (AMD EPYC).", "r²SCAN+rVV10 energy and dipole of the stack's lower sheet in VASP, on 2×2 k-points (39 atoms): 632 s on 16 vCPUs (AMD EPYC).", "r²SCAN+rVV10 energy and dipole of the stack's upper sheet in VASP, on 2×2 k-points (36 atoms): 625 s on 16 vCPUs (AMD EPYC)."]}